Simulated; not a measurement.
{"formula": "Pb0.743Sn0.257Te", "space_group": "Fm-3m", "property": "random alloy", "of": {"alloy": "Pb1-xSnxTe", "x": 0.257}, "method": {"name": "r²SCAN+rVV10 on a special quasirandom cell of 70 atoms, at 0 K and without the entropy of mixing; the gap is HSE06's without spin–orbit coupling, self-consistent on one k-point, plus what a dense mesh adds in the end members, and with degenerate band edges averaged", "program": "The DFT code, and icet 4.0 for the arrangement", "known_error": "In our tests on 56 compounds of Tl, Pb or Bi, HSE06 without spin–orbit coupling missed the measured gap by 0.5 eV on average, and was usually too wide."}, "notes": ["The distances are means over each shared site's 6 nearest atoms."], "values": {"band_gap_eV": 0.82, "band_gap_with_spin_orbit_eV": null, "gap_type": "direct", "valence_top_at": "L", "conduction_bottom_at": "L", "bowing_at_this_x_eV": null, "end_members_gaps_in_this_structure_eV": {"PbTe": 1.15, "SnTe": 0.17}, "mixing_energy_meV_per_atom": 3.3, "interaction_parameter_eV_per_shared_site": 0.034, "formation_energy_eV_per_atom": -0.433, "density_g_per_cm3": 7.72, "volume_Å3_per_atom": 33.57, "volume_above_vegards_law_percent": 0.1, "mean_nearest_neighbour_distances_Å": {"Pb–Te": 3.24, "Sn–Te": 3.19}}, "structure": {"cell": {"a": 6.452}, "sites": [[{"Pb": 0.743, "Sn": 0.257}, "4a", 0, 0, 0], ["Te", "4b", 0.5, 0.5, 0.5]], "relaxed_in": "r²SCAN+rVV10", "starting_structure": "one between the relaxed PbTe and SnTe, both begun in the structure of PbTe, which is a measured one from the Crystallography Open Database"}, "ground_state": {"method": "r²SCAN+rVV10", "program": "dft", "energy_above_hull_meV_per_atom": 3}, "notes_on_the_results": {"notes": ["The gap with spin–orbit coupling has no value, since the coupling may have inverted r²SCAN+rVV10's bands, whose gap is 0.69 eV without it. Taken as it stands, the coupling's change of −0.66 eV would give 0.16 eV.", "The bowing has no value, since SnTe's gap is so narrow that its bands may be inverted. Taken as they stand, the gaps would give 0.40 eV.", "The structure is the supercell's average, in PbTe's symmetry, and the atoms lie up to 0.11 Å from its sites. A learned potential took the relaxation's first steps, and DFT finished it.", "The formation energy is relative to grey Sn, fcc Pb and trigonal Te."]}, "run_times": {"this_property": ["r²SCAN+rVV10 single point, 4 runs (2 atoms): from 5 s (5×5×5 k-mesh, spin-polarised) to 10 s (8×8×8 k-mesh) on 4 vCPUs, summing to 29 s.", "r²SCAN+rVV10 relaxation (2 atoms, 5×5×5 k-mesh, 5 steps): 11 s on 4 vCPUs (Intel Xeon).", "r²SCAN+rVV10 single point with band energies, 2 runs (2 atoms, 5×5×5 k-mesh): 6 s (bands at 13 k-points) and 7 s (bands at 47 k-points) on 4 vCPUs (Intel Xeon).", "r²SCAN+rVV10+SOC single point with band energies, 2 runs (2 atoms, 5×5×5 k-mesh): 5 s (with a search for the band edges over many further k-points) and 10 s (bands at 9 k-points) on 4 vCPUs (Intel Xeon).", "The learned potential PET-MAD, first guess at the structure, which DFT may not use (2 atoms): 9 s on 4 vCPUs (AMD EPYC).", "r²SCAN+rVV10 single point, 3 runs (2 atoms): from 5 s (5×5×5 k-mesh, spin-polarised) to 10 s (280 k-points) on 4 vCPUs (Intel Xeon), summing to 20 s.", "r²SCAN+rVV10 relaxation (2 atoms, 7×7×7 k-mesh, 4 steps): 7 s on 4 vCPUs (Intel Xeon).", "r²SCAN+rVV10 relaxation (70 atoms, 2×2×2 k-mesh, 6 steps): 4.4 min on 16 vCPUs (Intel Xeon).", "r²SCAN+rVV10 single point with band energies, 5 runs (2 atoms): from 5 s (7×7×7 k-mesh, bands at 11 k-points) to 8 s (7×7×7 k-mesh, bands at 377 k-points) on 4 vCPUs (Intel Xeon), summing to 29 s.", "r²SCAN+rVV10 single point with band energies (70 atoms, 1 k-point, bands at 4 k-points): 61 s on 16 vCPUs (Intel Xeon).", "The learned potential PET-MAD, relaxations of the shaken end members, with the choice of their supercell (70 atoms): 39 s on 4 vCPUs (AMD EPYC).", "HSE06 single point with band energies, 4 runs (2 atoms, bands at 3 k-points): from 7 s (6×6×6 k-mesh) to 9 s (35 k-points) on 16 vCPUs (Intel Xeon), summing to 32 s.", "icet and the learned potential PET-MAD, search for a special quasirandom structure, and its relaxation to start DFT from (70 atoms): 28 s on 4 vCPUs (Intel Xeon).", "r²SCAN+rVV10+SOC single point with band energies, 2 runs (2 atoms, 35 k-points, bands at 3 k-points): 8 to 10 s each on 4 vCPUs (Intel Xeon).", "r²SCAN+rVV10+SOC single point with band energies (70 atoms, 1 k-point, bands at 1 k-point): 87 s on 16 vCPUs (Intel Xeon).", "HSE06 single point with unfolded bands (70 atoms, 1 k-point, bands at 1 k-point): 15 min on 32 vCPUs (Intel Xeon).", "Together these used 10 vCPU-hours.", "Of these, the runs added for a random alloy's supercell (methods run: r²SCAN+rVV10, a learned potential, HSE06, r²SCAN+rVV10+SOC) used 10 vCPU-hours.", "A calculation may also rest on runs that weren't added for it.", "Its runs, timed or not, include those on its pure end members."]}}